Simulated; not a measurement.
{"material": "amorphous SiO₂/largely crystalline HfO₂ with an oxide layer of 50% Mo and 50% Y", "family": "dipole layers between amorphous silica and largely crystalline hafnia", "design": {"dopant": "Y", "codopant": "Mo", "share": 50}, "added_cations_1e14_per_cm2": {"Mo": 3.63, "Y": 3.63}, "method": "Learned potentials made this structure. NEP89 quenched the two films, and PET-MAD relaxed them, and then, with every mass set to 25 u, melted the middle of the stack at 5000 K, held it at 3200 K for 4.5 ps, cooled it to 1400 K in 9 ps and then to 100 K, and relaxed it. r²SCAN at 500 eV (PAW, Γ point, dipole correction) then relaxed it for up to 12 steps, towards 0.12 eV/Å. Atoms tagged 0 stayed where the potentials put them, and those tagged 2 moved as one body. The undoped stacks' and crystalline oxides' values were calculated beforehand in the DFT code, with the same PAW files. A threshold shift is the vacuum step of a blank, which is the same stack with a layer of HfO₂, less this stack's.", "check_against_measurements": "This method missed its check: for six elements, differences between mean shifts were 0.32 V off, where 0.25 was allowed and predicting no change gives 0.44. That supports a large change's direction, and not its size. The other quantities are unchecked. No measured shift was compared for Mo. Measured with Y alone, in other stacks: −0.14 V for 0.1 nm of its oxide, and −0.22 V for 0.7 nm (Zheng et al., IEEE Transactions on Electron Devices, 2022).", "limits": "There is no silicon channel, gate metal or fixed charge, and the layer was put at the interface by hand. The potentials have no explicit long-range electrostatics. PET-MAD's energies favour large dipoles more than r²SCAN's do, so it probably exaggerates differences between layers. The slab's free faces can set its gap. The melt's height is fixed by an assumed volume for each oxide, which the added thickness mostly repeats.", "note": "This is one small glass. Its step scatters from glass to glass by 0.6 to 1.2 V, depending on the layer, so only the mean of many is a prediction. A state's shares are as the DFT code divides it among the atoms, and another division would give other shares.", "zero_of_the_shifts": "The blank only adds HfO₂ to HfO₂, which should shift nothing, yet its vacuum step lies 0.26 ± 0.05 V from that of the stack with no layer, for an unknown cause. So the zero of these shifts is unsure by about that much, and those from the blank were mostly more negative than the measured ones. This layer's mean shift is negative from the blank and positive from the stack with no layer, so the calculation doesn't show which way it moves a threshold.", "threshold_shift_of_all_cells_V": {"mean": -0.226, "standard_error": 0.074, "cells": 128, "mean_from_the_stack_with_no_layer": 0.039}, "r2SCAN": {"vacuum_step_hafnia_less_silica_eV": -2.28, "slab_gap_eV": 3.224, "highest_filled_state_shares": {"O": 0.97, "Si": 0.03, "Hf": 0.0, "Y": 0.0, "Mo": 0.0}, "lowest_empty_state_shares": {"O": 0.39, "Si": 0.0, "Hf": 0.04, "Y": 0.02, "Mo": 0.55}, "threshold_shift_V": 0.866, "largest_force_left_eV_per_angstrom": 0.116, "dopants": {"Mo": {"effective_coordination_number": 3.83, "oxygen_bond_angstrom": 1.77, "share_of_its_oxygens_on_Si": 0.0, "share_of_its_oxygens_on_Hf": 0.38}, "Y": {"effective_coordination_number": 4.95, "oxygen_bond_angstrom": 2.241, "share_of_its_oxygens_on_Si": 0.12, "share_of_its_oxygens_on_Hf": 0.47}}, "Si_O_Si_bridges": 47, "oxygens_on_one_Si": 2, "O_O_bonds": 0}, "structure_from_the_learned_potentials": {"cell_angstrom": [10.5, 10.5, 30.0], "elements": "O O O O O Si Si O Si Si Si O Si Si O O O Si O Si Si O O Si Si Si O O O O O Si O O O O O O O O Si O O O Si O O O O O O O O Si O O O Si Si O Si Si Si O Si O Si O O O O O Hf O O O Hf O Hf O O O O O O O Hf O O O Hf Hf O O O O Hf O O O O O O Hf Hf O Hf O Hf O O Hf O O Hf Hf O O Hf O Hf O Hf O Hf O Hf O O Hf O Hf O O Hf O O O O O O O Hf Hf O Y Y O O O O O Mo O O Y O O O Mo Mo O Mo O Y O O O O O", "tags": "10101100000011110010110100110001001100111010000101011100101101001011011021122222121211221221222121211111111222211122211221121112221212122121121111111111111111111111111111", "positions_angstrom": [[10.003, 7.404, 10.769], [6.463, 9.793, 5.233], [8.283, 5.997, 12.188], [7.145, 3.904, 5.614], [5.759, 4.965, 12.313], [9.411, 0.76, 9.041], [5.062, 9.721, 6.071], [4.737, 3.018, 6.157], [2.286, 0.317, 6.151], [1.471, 7.931, 7.42], [6.609, 5.971, 8.506], [3.157, 4.156, 7.887], [2.077, 5.355, 11.813], [9.647, 5.89, 11.295], [1.274, 8.144, 9.012], [3.089, 4.313, 12.528], [5.326, 6.929, 8.132], [5.747, 4.28, 6.349], [2.489, 6.8, 12.323], [3.699, 2.698, 7.347], [0.438, 8.67, 10.294], [4.801, 2.886, 11.124], [3.79, 0.089, 5.515], [4.654, 3.791, 12.475], [8.681, 3.822, 6.182], [6.807, 9.943, 8.5], [10.065, 9.996, 9.858], [3.968, 8.449, 10.79], [4.597, 8.189, 5.961], [6.177, 4.528, 7.9], [0.676, 4.201, 8.526], [3.948, 2.014, 10.078], [8.748, 3.639, 7.802], [8.982, 10.395, 5.294], [0.455, 5.234, 12.055], [6.692, 6.103, 10.124], [1.889, 9.407, 6.862], [8.011, 6.479, 7.786], [9.77, 2.2, 9.721], [7.774, 0.659, 9.019], [2.149, 4.093, 9.16], [4.516, 2.015, 8.566], [4.971, 2.956, 13.806], [9.978, 0.842, 7.51], [9.97, 1.032, 5.894], [5.452, 10.163, 7.61], [8.366, 7.775, 5.471], [2.447, 2.678, 9.946], [2.732, 6.909, 7.168], [1.493, 9.039, 11.5], [0.962, 0.732, 5.287], [2.299, 3.342, 15.217], [4.036, 0.459, 10.462], [2.878, 8.305, 11.993], [9.45, 2.54, 5.535], [2.49, 1.681, 7.024], [6.109, 7.473, 12.524], [7.912, 9.303, 5.812], [5.426, 8.771, 13.274], [6.068, 9.08, 14.699], [9.066, 6.73, 6.526], [6.696, 6.158, 11.767], [4.341, 6.862, 6.822], [4.889, 5.607, 5.917], [4.998, 9.704, 10.783], [9.337, 5.275, 5.844], [9.73, 3.697, 9.076], [6.227, 9.266, 9.823], [0.046, 7.358, 6.856], [2.354, 5.295, 10.205], [9.258, 4.826, 10.122], [7.828, 9.237, 7.446], [9.47, 9.363, 23.227], [4.597, 2.316, 17.281], [1.697, 3.383, 18.764], [0.082, 0.614, 22.947], [6.801, 7.613, 24.318], [5.65, 2.363, 24.757], [4.21, 2.361, 23.238], [2.842, 9.355, 24.7], [9.154, 9.347, 21.03], [0.398, 5.864, 24.763], [6.935, 6.568, 16.161], [5.65, 5.867, 24.757], [6.695, 2.643, 20.441], [9.144, 2.358, 21.098], [6.802, 4.114, 24.323], [2.84, 5.858, 24.711], [3.849, 9.324, 21.118], [0.083, 4.112, 22.95], [9.467, 2.364, 23.23], [2.391, 7.574, 20.666], [2.805, 0.612, 22.752], [5.33, 4.111, 22.941], [2.841, 2.354, 24.716], [1.291, 9.364, 20.922], [9.468, 5.864, 23.226], [6.647, 9.341, 20.928], [0.398, 2.361, 24.767], [9.507, 4.108, 19.283], [9.106, 0.648, 19.199], [6.301, 0.548, 19.172], [9.031, 7.637, 19.006], [5.065, 2.179, 19.316], [10.356, 6.037, 19.052], [3.73, 7.64, 19.158], [10.335, 9.388, 19.324], [5.332, 7.61, 22.932], [4.213, 5.86, 23.237], [2.808, 7.599, 22.751], [8.089, 2.367, 24.695], [7.767, 7.623, 20.616], [4.272, 5.921, 17.382], [3.885, 5.902, 21.082], [1.55, 7.609, 24.336], [1.548, 4.108, 24.343], [8.058, 4.113, 22.738], [3.842, 0.802, 15.123], [5.1, 6.013, 19.391], [8.058, 0.618, 22.738], [6.799, 0.614, 24.32], [9.227, 5.982, 21.003], [2.39, 0.548, 20.717], [8.089, 9.364, 24.688], [2.563, 3.985, 20.611], [3.921, 2.289, 21.061], [7.747, 0.664, 20.638], [2.805, 4.101, 22.759], [0.399, 9.361, 24.764], [4.215, 9.36, 23.229], [4.936, 9.435, 17.411], [1.55, 0.609, 24.338], [3.767, 0.535, 19.213], [0.086, 7.614, 22.942], [7.99, 4.203, 20.636], [5.65, 9.363, 24.75], [8.09, 5.867, 24.69], [1.321, 2.298, 20.947], [8.06, 7.611, 22.735], [6.652, 5.829, 20.778], [6.818, 4.8, 18.469], [5.328, 0.613, 22.936], [10.468, 2.28, 19.319], [5.141, 9.339, 19.495], [1.512, 5.812, 17.458], [3.057, 0.101, 17.158], [3.027, 3.978, 17.192], [6.338, 7.695, 18.984], [9.455, 0.847, 14.71], [7.436, 0.586, 16.456], [1.022, 7.736, 19.111], [9.91, 2.19, 17.231], [9.29, 0.725, 16.389], [2.192, 8.666, 16.89], [4.183, 4.115, 19.263], [6.804, 8.826, 16.636], [1.397, 5.664, 20.449], [9.303, 5.495, 17.134], [1.176, 0.486, 18.926], [2.767, 6.997, 16.881], [7.605, 5.112, 16.856], [2.882, 6.637, 15.247], [2.288, 1.661, 14.614], [5.691, 10.002, 12.226], [5.812, 1.882, 15.41], [3.754, 8.746, 13.314], [7.253, 3.686, 15.874], [1.781, 1.468, 13.015], [9.703, 9.604, 17.105], [1.305, 0.802, 15.847]]}, "structure_after_r2SCAN": {"cell_angstrom": [10.5, 10.5, 30.0], "elements": "O O O O O Si Si O Si Si Si O Si Si O O O Si O Si Si O O Si Si Si O O O O O Si O O O O O O O O Si O O O Si O O O O O O O O Si O O O Si Si O Si Si Si O Si O Si O O O O O Hf O O O Hf O Hf O O O O O O O Hf O O O Hf Hf O O O O Hf O O O O O O Hf Hf O Hf O Hf O O Hf O O Hf Hf O O Hf O Hf O Hf O Hf O Hf O O Hf O Hf O O Hf O O O O O O O Hf Hf O Y Y O O O O O Mo O O Y O O O Mo Mo O Mo O Y O O O O O", "tags": "10101100000011110010110100110001001100111010000101011100101101001011011021122222121211221221222121211111111222211122211221121112221212122121121111111111111111111111111111", "positions_angstrom": [[9.968, 7.372, 10.767], [6.463, 9.793, 5.233], [8.239, 5.944, 12.183], [7.145, 3.904, 5.614], [5.708, 4.882, 12.309], [9.407, 0.752, 9.037], [5.062, 9.721, 6.071], [4.737, 3.018, 6.157], [2.286, 0.317, 6.151], [1.471, 7.931, 7.42], [6.609, 5.971, 8.506], [3.157, 4.156, 7.887], [2.025, 5.288, 11.801], [9.604, 5.858, 11.283], [1.261, 8.122, 9.015], [3.021, 4.236, 12.526], [5.326, 6.929, 8.132], [5.747, 4.28, 6.349], [2.441, 6.731, 12.296], [3.699, 2.698, 7.347], [0.398, 8.638, 10.279], [4.748, 2.814, 11.116], [3.79, 0.089, 5.515], [4.585, 3.717, 12.457], [8.681, 3.822, 6.182], [6.807, 9.943, 8.5], [10.039, 9.968, 9.844], [3.932, 8.382, 10.769], [4.597, 8.189, 5.961], [6.177, 4.528, 7.9], [0.676, 4.201, 8.526], [3.907, 1.96, 10.052], [8.748, 3.639, 7.802], [8.982, 10.395, 5.294], [0.405, 5.182, 12.038], [6.663, 6.07, 10.129], [1.889, 9.407, 6.862], [8.011, 6.479, 7.786], [9.781, 2.189, 9.719], [7.768, 0.658, 9.027], [2.144, 4.061, 9.147], [4.516, 2.015, 8.566], [4.837, 2.838, 13.767], [9.978, 0.842, 7.51], [9.97, 1.032, 5.894], [5.452, 10.163, 7.61], [8.366, 7.775, 5.471], [2.413, 2.628, 9.911], [2.732, 6.909, 7.168], [1.451, 8.991, 11.493], [0.962, 0.732, 5.287], [1.816, 3.12, 15.035], [3.983, 0.398, 10.422], [2.822, 8.229, 11.953], [9.45, 2.54, 5.535], [2.49, 1.681, 7.024], [6.048, 7.388, 12.534], [7.912, 9.303, 5.812], [5.33, 8.677, 13.243], [5.891, 9.021, 14.698], [9.066, 6.73, 6.526], [6.651, 6.08, 11.766], [4.341, 6.862, 6.822], [4.889, 5.607, 5.917], [4.95, 9.649, 10.751], [9.337, 5.275, 5.844], [9.731, 3.682, 9.067], [6.212, 9.258, 9.82], [0.046, 7.358, 6.856], [2.352, 5.244, 10.209], [9.228, 4.808, 10.103], [7.828, 9.237, 7.446], [8.698, 8.989, 23.128], [3.952, 1.922, 17.157], [1.022, 3.029, 18.679], [-0.689, 0.239, 22.849], [6.03, 7.238, 24.219], [4.879, 1.988, 24.658], [3.439, 1.987, 23.139], [2.07, 8.98, 24.601], [8.422, 8.987, 20.936], [-0.374, 5.489, 24.664], [6.322, 6.248, 16.133], [4.879, 5.492, 24.658], [5.982, 2.266, 20.306], [8.408, 1.981, 21.008], [6.031, 3.739, 24.224], [2.069, 5.483, 24.612], [3.123, 8.958, 21.007], [-0.688, 3.737, 22.852], [8.696, 1.989, 23.131], [1.675, 7.204, 20.566], [2.033, 0.237, 22.653], [4.559, 3.737, 22.842], [2.07, 1.979, 24.617], [0.58, 8.993, 20.841], [8.697, 5.489, 23.127], [5.912, 8.962, 20.834], [-0.373, 1.986, 24.668], [8.808, 3.744, 19.215], [8.382, 0.291, 19.086], [5.59, 0.153, 19.08], [8.304, 7.286, 18.901], [4.355, 1.783, 19.192], [9.655, 5.678, 18.967], [3.031, 7.254, 19.052], [9.638, 9.032, 19.251], [4.56, 7.235, 22.833], [3.442, 5.485, 23.138], [2.036, 7.225, 22.653], [7.318, 1.992, 24.596], [7.044, 7.248, 20.52], [3.634, 5.543, 17.29], [3.157, 5.523, 20.98], [0.779, 7.234, 24.238], [0.777, 3.734, 24.244], [7.287, 3.739, 22.639], [3.34, 0.596, 14.841], [4.406, 5.625, 19.302], [7.286, 0.243, 22.639], [6.027, 0.239, 24.222], [8.495, 5.62, 20.903], [1.686, 0.18, 20.589], [7.318, 8.989, 24.589], [1.862, 3.617, 20.502], [3.202, 1.882, 20.938], [7.03, 0.295, 20.532], [2.034, 3.726, 22.66], [-0.372, 8.986, 24.665], [3.444, 8.985, 23.13], [4.372, 9.03, 17.271], [0.779, 0.235, 24.24], [3.053, 0.132, 19.04], [-0.685, 7.239, 22.844], [7.26, 3.832, 20.525], [4.879, 8.989, 24.652], [7.319, 5.492, 24.591], [0.615, 1.949, 20.879], [7.289, 7.236, 22.637], [5.922, 5.456, 20.714], [6.185, 4.458, 18.418], [4.557, 0.239, 22.837], [9.776, 1.924, 19.264], [4.432, 8.954, 19.391], [0.895, 5.483, 17.382], [2.605, -0.226, 16.883], [2.362, 3.634, 17.09], [5.639, 7.309, 18.909], [8.8, 0.524, 14.714], [6.84, 0.355, 16.558], [0.303, 7.37, 19.039], [9.352, 1.865, 17.169], [8.659, 0.404, 16.393], [1.59, 8.38, 16.914], [3.508, 3.731, 19.159], [6.348, 8.488, 16.669], [0.685, 5.291, 20.361], [8.698, 5.16, 17.083], [0.43, 0.149, 18.906], [2.146, 6.697, 16.856], [6.997, 4.781, 16.816], [2.252, 6.421, 15.206], [1.75, 1.446, 14.424], [5.6, 9.925, 12.223], [5.338, 1.525, 15.272], [3.671, 8.644, 13.294], [6.73, 3.346, 15.853], [1.189, 1.307, 12.841], [9.029, 9.232, 17.044], [0.825, 0.558, 15.673]]}, "run_times": ["melt and quench of 2 cells with the learned potential PET-MAD, 64 runs (170 atoms): 2,051 to 5,493 s each on 4 vCPUs (AMD EPYC, Intel Xeon).", "r²SCAN relaxation, 128 runs (170 atoms): 131 to 1,350 s each on 16 vCPUs (AMD EPYC, Intel Xeon).", "HSE06 single point, 4 runs (170 atoms): 487 to 845 s each on 16 vCPUs (AMD EPYC, Intel Xeon)."]}